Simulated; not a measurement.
{"formula": "BaAu2Ga3", "space_group": "C2/m", "property": "optical response and colour of a metal", "method": {"name": "r²SCAN", "program": "dft", "known_error": "In our tests on 21 metals, its reflectance near 633 nm missed the measured one by 4 percentage points in the median, but by 19 to 28 in copper, TiN and AuAl₂, and in an earlier test by 38 in VN."}, "notes": ["The spectrum is that of independent particles, without local fields or spin–orbit coupling. The free electrons' damping isn't calculated, but taken as 0.1 eV. The transitions between bands are smeared by 0.1 eV, and their lifetimes, which would smooth peaks and dips, are left out.", "A reflectance is a flat surface's at normal incidence, and the colour is that of its mirror reflection in daylight. They and ε are means over polarisations. The film is free-standing and has that mean ε, and the sunlight is AM1.5G. The sphere is far smaller than the wavelength, and a value for a range is a mean over photon energy.", "r²SCAN puts the filled d bands of Au too high, so any transitions from them begin too low, in a true metal by some tenths of an eV.", "The lowest plasmon is taken as the first energy at which ε₁ rises through zero with an ε₂ under 2, or under 5 if that zero is sharp. The strongest peak of energy loss can lie far higher. Over 8 eV ε₁ often grazes zero, so the plasmon can be many eV wide, and another zero could have counted. Its energy hasn't been tested against measurement."], "values": {"unscreened_plasma_energy_of_free_electrons_eV": 4.14, "least_unscreened_plasma_energy_over_polarisations_eV": 2.55, "polarisation_of_plasmon_and_onset": "in the direction in which the crystal conducts best", "lowest_plasmon_eV": 11.74, "interband_onset_eV": null, "reflectance_percent": {"450 nm": 57, "550 nm": 60, "633 nm": 64, "650 nm": 64}, "permittivity_at_633_nm": {"ε1": -9.3, "ε2": 16}, "interband_ε2": {"0.5 eV": 86, "0.75 eV": 55, "1 eV": 45, "1.25 eV": 32, "1.5 eV": 25, "2 eV": 16, "3 eV": 11, "5 eV": 5.2}, "plasmonic_quality_−ε1/ε2_at_633_nm": 0.56, "colour_CIELAB": {"L*": 82, "a*": 2, "b*": 3, "C*": 3}, "sunlight_absorbed_by_an_opaque_piece_percent": 35, "daylight_through_a_10_nm_film_percent": 29, "width_of_hyperbolic_range_eV": 0.0, "absorption_of_a_small_sphere_in_water_um2_per_um3": {"400 to 700 nm": 18, "700 to 1350 nm": 4.3}, "mean_interband_ε2_from_800_to_2500_nm": 45}, "structure": {"cell": {"a": 16.164, "b": 4.479, "c": 8.13, "beta": 112.18}, "sites": [["Ba", "4i", 0.1476, 0, 0.0867], ["Au", "4i", 0.1712, 0, 0.6184], ["Au", "4i", 0.4851, 0, 0.8116], ["Ga", "4i", 0.0094, 0, 0.3491], ["Ga", "4i", 0.3221, 0, 0.5619], ["Ga", "4i", 0.3727, 0, 0.2655]], "relaxed_in": "r²SCAN", "starting_structure": "a calculated one from the Alexandria database"}, "ground_state": {"method": "r²SCAN", "program": "dft", "energy_above_hull_meV_per_atom": 61, "magnetic_order": "none"}, "notes_on_the_results": {"notes": ["The free electrons' plasma energy is 4.14 eV (5.1 along b, 4.4 at 6° from a and 2.6 nearly perpendicular to the ab plane). The plasmon is given for light polarised in the direction in which the crystal conducts best. With the transitions between bands, the lowest plasmon lies at 11.74 eV, where that polarisation's ε₁ rises through zero and ε₂, with the free electrons' part, is 1.0.", "For light polarised in the direction in which the crystal conducts best, the ε₂ of the transitions between bands is already over 1 at 0.3 eV, the lowest energy that is looked at, so no onset is given. A clear window, in which it stays under 1 just above the plasmon, is looked for only where the plasmon lies under 5 eV.", "At 633 nm, by axis, ε is −16 + 16i along b, −13 + 17i at 7° from a and 1.3 + 17i nearly perpendicular to the ab plane. Depending on the polarisation, the reflectance runs from 49 to 73%, a contrast of 24 points.", "The absorption of a small sphere of it in water has no strong, clear peak between 0.5 and 5 eV, but rises to 96 μm² per μm³ by 5 eV. The sphere's plasmon needs ε₁ near −3.5 and a small ε₂.", "From 1.58 eV to 2.73 eV, ε₁ is negative for one polarisation and positive for another, and that is the widest of several such stretches. But to count as hyperbolic it has to be larger in size than ε₂ in both, and no such range is 0.05 eV wide. Within that stretch it comes nearest at 2.32 eV, where ε is −9.8 + 11i along b and 2.2 + 15i nearly perpendicular to the ab plane."]}, "run_times": {"this_property": ["r²SCAN single point with independent-particle optics (12 atoms, 240 k-points, 60-point k-mesh for the optics, 176 bands, k·p interpolation between the k-points): 29 s on 16 vCPUs (AMD EPYC)."]}}